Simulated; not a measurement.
{"formula": "Ba2GeO4", "space_group": "P2_1/m", "property": "lattice thermal conductivity", "of": {"temperature_K": 600}, "method": {"name": "the phonons' Boltzmann equation with three-phonon, four-phonon and isotope scattering, and wave-like tunnelling between branches, on forces from r²SCAN", "program": "The DFT code, phono3py 4.13 and FourPhonon 1.3, with our own scripts for the force constants", "known_error": "In our tests near 300 K, some in PBEsol, crystals that were too anharmonic for this method or had imaginary modes came out at 0.3 to 4 times the measured value."}, "notes": ["The crystal is taken as perfectly ordered, and any mixing of its elements on one kind of site, as in a solid solution, would usually lower the conductivity, and greatly if their masses differ widely.", "An element's sites are numbered in the order in which the structure lists them.", "Wavevectors q are in the reciprocal axes of the conventional cell.", "The remaining notes are on the crystal's structure and ground state.", "The gap in r²SCAN is typically 20 to 30% too narrow, by our tests."], "caution": "Some of these results are doubtful; see the notes after them.", "structure": {"cell": {"a": 5.906, "b": 6.03, "c": 7.546, "beta": 109.91}, "sites": [["Ba", "2e", 0.1846, 0.25, 0.0219], ["Ba", "2e", 0.3022, 0.25, 0.5712], ["Ge", "2e", 0.7638, 0.25, 0.211], ["O", "2e", 0.5596, 0.25, 0.3355], ["O", "2e", 0.6196, 0.25, 0.9628], ["O", "4f", 0.0413, 0.5193, 0.7292]], "relaxed_in": "r²SCAN", "starting_structure": "a calculated one from the Alexandria database"}, "values": {"conductivity_W_per_m_K": null}, "ground_state": {"method": "r²SCAN", "program": "dft", "energy_above_hull_meV_per_atom": 72, "magnetic_order": "none"}, "notes_on_the_results": {"notes": ["The conductivity isn't settled, since at 600 K the calculated widths of its phonons are on average 23.8% of their frequencies, counting none as over 100%, and we trust this perturbation theory only up to 8%. Without four-phonon scattering, whose calculated rates are unsure once they are so high, the mean width would be 9.5%. The fitted force constants give no imaginary phonon.", "The solution itself came to 0.61 W/(m K), as a mean over directions. That and the figures below may be far off, and count as no values. In our tests, crystals that were too anharmonic mostly came out at 0.4 to 0.9 times their measured conductivities, but CuI at 4 times. The force constants were fitted to the forces in 100 randomly displaced supercells, with Born charges found by perturbation theory with r²SCAN.", "By direction, the solution came to 0.61 W/(m K) along a, 0.61 along b and 0.63 along c, and its principal values are 0.58, 0.61 and 0.64. The lowest lies 26° from the normal to b and c.", "The heat capacity is 2.16 MJ/(m³ K). In displacements as large as classical thermal motion's, the cubic forces are 25% of the harmonic ones. The strongest bonds set that figure, which says little of a loosely held atom. Over all the modes, most of which carry little heat, the phonons' widths are on average 23.8% of their frequencies, and would be 9.5% without four-phonon scattering. Four-phonon collisions make 39% of the scattering of those that carry the heat.", "Half of the heat is carried by phonons below 73 cm⁻¹, and nine tenths below 419, in a spectrum that reaches 755 and whose widest gap runs from 455 to 673. Half is carried by free paths of over 0.49 nm, in modes that hold 4.5% of the heat capacity. Half is carried by phonons that are faster than 1.7 km/s, and half by those that live longer than 0.31 ps. These medians follow whichever modes still carry the heat, so more scattering can raise them.", "By frequency, in steps of 50 cm⁻¹ from zero, the shares of the heat are 40, 18, 8, 5, 1, 1, 6, 8 and 9%, with 5% above 450. By branch, counted from the lowest at each wavevector, the first 6 carry 8, 18, 4, 18, 2 and 2%, and the other 36 together 49%.", "These are the 8 modes with the largest shares of the heat on this mesh of 567 wavevectors, each with its number of equivalent wavevectors, its frequency, speed and lifetime, and their joint share: branch 4 at q = (0, 0, 1/7), ×2, 27 cm⁻¹, 4.2 km/s, 3.6 ps, 3.6%; branch 4 at q = (1/9, 0, 0), ×2, 22 cm⁻¹, 3.7 km/s, 3.8 ps, 2.8%; branch 4 at q = (1/9, 0, −1/7), ×2, 37 cm⁻¹, 4.7 km/s, 1.9 ps, 2.4%; branch 2 at q = (0, 0, 1/7), ×2, 14 cm⁻¹, 2.2 km/s, 8.4 ps, 2.3%; branch 2 at q = (1/9, 0, 0), ×2, 14 cm⁻¹, 2.1 km/s, 8.5 ps, 2.0%; branch 2 at q = (1/9, 0, 1/7), ×2, 21 cm⁻¹, 2.2 km/s, 7.0 ps, 1.4%; branch 4 at q = (0, 1/9, 1/7), ×4, 36 cm⁻¹, 3.7 km/s, 0.98 ps, 1.2%; branch 2 at q = (2/9, 0, −1/7), ×2, 23 cm⁻¹, 1.9 km/s, 7.5 ps, 1.1%. The modes nearest Γ also stand for the longer waves that the mesh misses, so their shares, and those of the lowest frequencies, depend on the mesh. The four-phonon rates are sampled at random, so the lifetime and share of a mode that is scattered mostly that way can be far off.", "It would be 36% higher without four-phonon scattering, the same with one isotope of each element, and the same by relaxation times, which treat every collision as resisting the flow. Tunnelling between modes gives 67% of it, or 0.41 W/(m K), which is left out of the shares of the heat above. Our own correction for the longest sound waves, which phono3py's mesh samples poorly, gives 3% of the conductivity. In grains of 100 nm, whose walls scatter every phonon, it is 0.60 W/(m K), or 98% as much. That includes 0.41 W/(m K) of tunnelling, which was calculated again with the walls' scattering added to the modes' widths. Of the heat in those grains, tunnelling aside, half is carried below 78 cm⁻¹ and nine tenths below 420, and the lowest three branches carry 29%. With tunnelling, the conductivity within such a grain is 0.60 W/(m K) along a, 0.61 along b and 0.62 along c. Tunnelling isn't calculated again for the mean values without four-phonon scattering and with one isotope of each element, but is held at 0.41 W/(m K).", "By the fitted force constants, the lowest optical mode at Γ is 17 cm⁻¹, moving the atoms mostly along b, with 74% of its kinetic energy on Ba (51% on Ba1 and 23% on Ba2) and 24% on O (17% on O2); and the lowest mode of the waves that double the cell, at q = (1/2, 0, 0), is 18 cm⁻¹, moving the atoms mostly along b, with 85% of its kinetic energy on Ba (84% on Ba1) and 12% on O. Under 40 cm⁻¹ the fit can be off by tens of cm⁻¹, and can hide a weak instability. A mode can be low because its atoms are heavy, so these shares needn't show which atom is held most loosely.", "At 600 K its phonons are strongly damped. Heat then also shifts their frequencies, which is left out, and can change the value by a third or more.", "A separate calculation of its harmonic spectrum, by frozen waves, found no imaginary mode at its own wavevectors.", "The remaining notes are on the crystal's structure and ground state.", "The crystal lies 72 meV per atom above another structure of this formula, one from the Materials Project in space group P2_1/c."]}, "run_times": {"this_property": ["Drawing of randomly displaced supercells: 1 s on 4 vCPUs (Intel Xeon).", "r²SCAN single point, 52 runs: from 12 s (42 atoms, 4 k-points) to 48 s (56 atoms, 4 k-points) on 4 vCPUs (Intel Xeon), summing to 26 min.", "r²SCAN single point, 52 runs: from 6 s (70 atoms, 4 k-points) to 31 s (70 atoms, 6 k-points) on 16 vCPUs, summing to 15 min.", "r²SCAN DFPT permittivity and Born charges with their ground state (14 atoms, 36 k-points, further k-points of its own for the field's response): 19 s on 16 vCPUs (Intel Xeon).", "phono3py and FourPhonon, phonon Boltzmann transport with three-phonon scattering and randomly sampled four-phonon processes, after a fit of force constants to given forces (14 atoms, 567 three-phonon q-points): 5.8 min on 16 vCPUs (AMD EPYC).", "Together these used 7.2 vCPU-hours."]}}